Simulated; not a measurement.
{"series": "Wet etching by NH₃, with 3 further water molecules: Si–NHSiH₃, with OH or F on the centre", "what_changes": "the number of F groups on the centre", "about": "These values are gathered from the members' own records, and the series may have further members that aren't given here. A pair of members is compared in the methods that have both. The methods disagree on it if two put it in opposite orders, each by more than any stated margin, and it's otherwise too close to tell if one is within that margin. Signs are counted likewise. A percentage is null where the mean size is within the margin. Agreement between methods doesn't show that they're right.", "quantities": [{"quantity": "the free-energy barrier at 25 °C, in kJ/mol, as the largest rise from the separate reactants, their complex or an intermediate", "methods_and_checks": ["Each cluster is a free molecule, whose name gives the bond that breaks after a dash, or as atoms 1 and 2 of its SMILES, and one step's rate isn't a film's etch rate. The functionals' values are def2-TZVPD single points by PySCF 2.15.1, in SMD water unless another continuum is named, on B3LYP-D4's structures, which a learned potential proposed, and with B3LYP-D4's vibrations. Any CCSD(T) is Psi4 1.11's DLPNO, with MP2's correction to the basis limit and ωB97M-V's solvation. The separate reactants are the cluster alone, and the etchant with its waters, each at 1 mol/L but for water, which is pure. Every method's barrier is along the path whose top is the lowest found by ωB97M-V, though it may start from a minimum beside that path, and every method's highest free energy is on that same path, which needn't be the lowest by the other methods. These calculations missed their check against measurements. ωB97M-V's barriers are 13 kJ/mol (17%) off on average for molecules in water, and order 49 of 53 clearly different pairs rightly, but its differences are about as far off as the measured ones are large. Against films' etch rates it's 27 kJ/mol (30%) off for Si, Ge and their compounds, and 44 (54%) too low for metals' oxides. It orders only 24 of 35 clear pairs of films rightly, and wrongly makes nitride faster than silica in dilute HF, and Ge slower than Si in H₂O₂."], "members": [{"member": "Si(OH)₃–NHSiH₃", "note": "Associative.", "ωB97M-V": 80.8, "PBE0-D3(BJ)": 89.7, "r²SCAN-D4": 82.4, "LC-ωPBE-D3(BJ)": 85.3, "CCSD(T)": 90.2, "ωB97M-V in C-PCM": 86.3}, {"member": "SiF₃–NHSiH₃", "note": "Associative.", "ωB97M-V": 48.9, "PBE0-D3(BJ)": 54.6, "r²SCAN-D4": 53.1, "LC-ωPBE-D3(BJ)": 53.3, "CCSD(T)": 49.0, "ωB97M-V in C-PCM": 46.6}], "agreement": {"margin": 4.0, "all methods": {"on_each_member's_sign": {"agree": 2, "disagree": 0}, "on_each_pair's_order": {"agree": 1, "disagree": 0}}, "PBE0-D3(BJ) against ωB97M-V": {"on_each_member's_sign": {"agree": 2, "disagree": 0}, "on_each_pair's_order": {"agree": 1, "disagree": 0}, "mean_difference": 7.3, "mean_absolute_difference_as_percent_of_the_mean_size": 11.3, "mean_absolute_difference_in_changes_between_members_as_percent_of_their_mean_size": 10.0}, "r²SCAN-D4 against ωB97M-V": {"on_each_member's_sign": {"agree": 2, "disagree": 0}, "on_each_pair's_order": {"agree": 1, "disagree": 0}, "mean_difference": 2.9, "mean_absolute_difference_as_percent_of_the_mean_size": 4.5, "mean_absolute_difference_in_changes_between_members_as_percent_of_their_mean_size": 8.2}, "LC-ωPBE-D3(BJ) against ωB97M-V": {"on_each_member's_sign": {"agree": 2, "disagree": 0}, "on_each_pair's_order": {"agree": 1, "disagree": 0}, "mean_difference": 4.45, "mean_absolute_difference_as_percent_of_the_mean_size": 6.9, "mean_absolute_difference_in_changes_between_members_as_percent_of_their_mean_size": 0.3}, "CCSD(T) against ωB97M-V": {"on_each_member's_sign": {"agree": 2, "disagree": 0}, "on_each_pair's_order": {"agree": 1, "disagree": 0}, "mean_difference": 4.75, "mean_absolute_difference_as_percent_of_the_mean_size": 7.3, "mean_absolute_difference_in_changes_between_members_as_percent_of_their_mean_size": 29.2}, "ωB97M-V in C-PCM against ωB97M-V": {"on_each_member's_sign": {"agree": 2, "disagree": 0}, "on_each_pair's_order": {"agree": 1, "disagree": 0}, "mean_difference": 1.6, "mean_absolute_difference_as_percent_of_the_mean_size": 6.0, "mean_absolute_difference_in_changes_between_members_as_percent_of_their_mean_size": 24.5}}}, {"quantity": "the path's highest free energy above the separate reactants at 25 °C, in kJ/mol", "methods_and_checks": ["Each cluster is a free molecule, whose name gives the bond that breaks after a dash, or as atoms 1 and 2 of its SMILES, and one step's rate isn't a film's etch rate. The functionals' values are def2-TZVPD single points by PySCF 2.15.1, in SMD water unless another continuum is named, on B3LYP-D4's structures, which a learned potential proposed, and with B3LYP-D4's vibrations. Any CCSD(T) is Psi4 1.11's DLPNO, with MP2's correction to the basis limit and ωB97M-V's solvation. The separate reactants are the cluster alone, and the etchant with its waters, each at 1 mol/L but for water, which is pure. Every method's barrier is along the path whose top is the lowest found by ωB97M-V, though it may start from a minimum beside that path, and every method's highest free energy is on that same path, which needn't be the lowest by the other methods. These calculations missed their check against measurements. ωB97M-V's barriers are 13 kJ/mol (17%) off on average for molecules in water, and order 49 of 53 clearly different pairs rightly, but its differences are about as far off as the measured ones are large. Against films' etch rates it's 27 kJ/mol (30%) off for Si, Ge and their compounds, and 44 (54%) too low for metals' oxides. It orders only 24 of 35 clear pairs of films rightly, and wrongly makes nitride faster than silica in dilute HF, and Ge slower than Si in H₂O₂."], "members": [{"member": "Si(OH)₃–NHSiH₃", "ωB97M-V": 80.8, "PBE0-D3(BJ)": 89.7, "r²SCAN-D4": 82.4, "LC-ωPBE-D3(BJ)": 85.3, "CCSD(T)": 90.2, "ωB97M-V in C-PCM": 86.3}, {"member": "SiF₃–NHSiH₃", "ωB97M-V": 28.2, "PBE0-D3(BJ)": 30.0, "r²SCAN-D4": 25.7, "LC-ωPBE-D3(BJ)": 30.9, "CCSD(T)": 31.1, "ωB97M-V in C-PCM": 28.8}], "agreement": {"margin": 4.0, "all methods": {"on_each_member's_sign": {"agree": 2, "disagree": 0}, "on_each_pair's_order": {"agree": 1, "disagree": 0}}, "PBE0-D3(BJ) against ωB97M-V": {"on_each_member's_sign": {"agree": 2, "disagree": 0}, "on_each_pair's_order": {"agree": 1, "disagree": 0}, "mean_difference": 5.35, "mean_absolute_difference_as_percent_of_the_mean_size": 9.8, "mean_absolute_difference_in_changes_between_members_as_percent_of_their_mean_size": 13.5}, "r²SCAN-D4 against ωB97M-V": {"on_each_member's_sign": {"agree": 2, "disagree": 0}, "on_each_pair's_order": {"agree": 1, "disagree": 0}, "mean_difference": -0.45, "mean_absolute_difference_as_percent_of_the_mean_size": 3.8, "mean_absolute_difference_in_changes_between_members_as_percent_of_their_mean_size": 7.8}, "LC-ωPBE-D3(BJ) against ωB97M-V": {"on_each_member's_sign": {"agree": 2, "disagree": 0}, "on_each_pair's_order": {"agree": 1, "disagree": 0}, "mean_difference": 3.6, "mean_absolute_difference_as_percent_of_the_mean_size": 6.6, "mean_absolute_difference_in_changes_between_members_as_percent_of_their_mean_size": 3.4}, "CCSD(T) against ωB97M-V": {"on_each_member's_sign": {"agree": 2, "disagree": 0}, "on_each_pair's_order": {"agree": 1, "disagree": 0}, "mean_difference": 6.15, "mean_absolute_difference_as_percent_of_the_mean_size": 11.3, "mean_absolute_difference_in_changes_between_members_as_percent_of_their_mean_size": 12.4}, "ωB97M-V in C-PCM against ωB97M-V": {"on_each_member's_sign": {"agree": 2, "disagree": 0}, "on_each_pair's_order": {"agree": 1, "disagree": 0}, "mean_difference": 3.05, "mean_absolute_difference_as_percent_of_the_mean_size": 5.6, "mean_absolute_difference_in_changes_between_members_as_percent_of_their_mean_size": 9.3}}}, {"quantity": "the free energy of the whole reaction with the neutral reagent, between separate molecules with no explicit water at 25 °C, in kJ/mol", "methods_and_checks": ["Each cluster is a free molecule, whose name gives the bond that breaks after a dash, or as atoms 1 and 2 of its SMILES, and one step's rate isn't a film's etch rate. The functionals' values are def2-TZVPD single points by PySCF 2.15.1, in SMD water unless another continuum is named, on B3LYP-D4's structures, which a learned potential proposed, and with B3LYP-D4's vibrations. Any CCSD(T) is Psi4 1.11's DLPNO, with MP2's correction to the basis limit and ωB97M-V's solvation. The separate reactants are the cluster alone, and the etchant with its waters, each at 1 mol/L but for water, which is pure.", "Against eight measured equilibria, ωB97M-V's net reactions are 28 kJ/mol (109%) too favourable for the four in which HF replaces a borate's OH, and 6 (47%) off on average for the rest."], "members": [{"member": "Si(OH)₃–NHSiH₃", "ωB97M-V": 6.9, "PBE0-D3(BJ)": 7.0, "r²SCAN-D4": 6.8, "LC-ωPBE-D3(BJ)": 7.6, "CCSD(T)": 8.5, "ωB97M-V in C-PCM": 8.5}, {"member": "SiF₃–NHSiH₃", "ωB97M-V": 0.7, "PBE0-D3(BJ)": 0.8, "r²SCAN-D4": 0.3, "LC-ωPBE-D3(BJ)": 0.6, "CCSD(T)": 2.5, "ωB97M-V in C-PCM": 1.6}], "agreement": {"margin": 4.0, "all methods": {"on_each_member's_sign": {"agree": 1, "disagree": 0, "too_close_to_tell": 1}, "on_each_pair's_order": {"agree": 1, "disagree": 0}}, "PBE0-D3(BJ) against ωB97M-V": {"on_each_member's_sign": {"agree": 1, "disagree": 0, "too_close_to_tell": 1}, "on_each_pair's_order": {"agree": 1, "disagree": 0}, "mean_difference": 0.1, "mean_absolute_difference_as_percent_of_the_mean_size": null, "mean_absolute_difference_in_changes_between_members_as_percent_of_their_mean_size": 0.0}, "r²SCAN-D4 against ωB97M-V": {"on_each_member's_sign": {"agree": 1, "disagree": 0, "too_close_to_tell": 1}, "on_each_pair's_order": {"agree": 1, "disagree": 0}, "mean_difference": -0.25, "mean_absolute_difference_as_percent_of_the_mean_size": null, "mean_absolute_difference_in_changes_between_members_as_percent_of_their_mean_size": 4.8}, "LC-ωPBE-D3(BJ) against ωB97M-V": {"on_each_member's_sign": {"agree": 1, "disagree": 0, "too_close_to_tell": 1}, "on_each_pair's_order": {"agree": 1, "disagree": 0}, "mean_difference": 0.3, "mean_absolute_difference_as_percent_of_the_mean_size": null, "mean_absolute_difference_in_changes_between_members_as_percent_of_their_mean_size": 12.9}, "CCSD(T) against ωB97M-V": {"on_each_member's_sign": {"agree": 1, "disagree": 0, "too_close_to_tell": 1}, "on_each_pair's_order": {"agree": 1, "disagree": 0}, "mean_difference": 1.7, "mean_absolute_difference_as_percent_of_the_mean_size": null, "mean_absolute_difference_in_changes_between_members_as_percent_of_their_mean_size": 3.2}, "ωB97M-V in C-PCM against ωB97M-V": {"on_each_member's_sign": {"agree": 1, "disagree": 0, "too_close_to_tell": 1}, "on_each_pair's_order": {"agree": 1, "disagree": 0}, "mean_difference": 1.25, "mean_absolute_difference_as_percent_of_the_mean_size": null, "mean_absolute_difference_in_changes_between_members_as_percent_of_their_mean_size": 11.3}}}]}